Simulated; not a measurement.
{"material": "amorphous SiO₂/largely crystalline HfO₂ with an oxide layer of 75% Ba and 25% Ag", "family": "dipole layers between amorphous silica and largely crystalline hafnia", "design": {"dopant": "Ba", "codopant": "Ag", "share": 25}, "added_cations_1e14_per_cm2": {"Ag": 1.81, "Ba": 5.44}, "method": "Learned potentials made this structure. NEP89 quenched the two films, and PET-MAD relaxed them, and then, with every mass set to 25 u, melted the middle of the stack at 5000 K, held it at 3200 K for 4.5 ps, cooled it to 1400 K in 9 ps and then to 100 K, and relaxed it. r²SCAN at 500 eV (PAW, Γ point, dipole correction) then relaxed it for up to 12 steps, towards 0.12 eV/Å. Atoms tagged 0 stayed where the potentials put them, and those tagged 2 moved as one body. The undoped stacks' and crystalline oxides' values were calculated beforehand in the DFT code, with the same PAW files. A threshold shift is the vacuum step of a blank, which is the same stack with a layer of HfO₂, less this stack's.", "check_against_measurements": "This method missed its check: for six elements, differences between mean shifts were 0.32 V off, where 0.25 was allowed and predicting no change gives 0.44. That supports a large change's direction, and not its size. The other quantities are unchecked. No measured shift was compared for Ag. No measured shift was compared for Ba.", "limits": "There is no silicon channel, gate metal or fixed charge, and the layer was put at the interface by hand. The potentials have no explicit long-range electrostatics. PET-MAD's energies favour large dipoles more than r²SCAN's do, so it probably exaggerates differences between layers. The slab's free faces can set its gap. The melt's height is fixed by an assumed volume for each oxide, which the added thickness mostly repeats.", "note": "This is one small glass. Its step scatters from glass to glass by 0.6 to 1.2 V, depending on the layer, so only the mean of many is a prediction. A state's shares are as the DFT code divides it among the atoms, and another division would give other shares.", "zero_of_the_shifts": "The blank only adds HfO₂ to HfO₂, which should shift nothing, yet its vacuum step lies 0.26 ± 0.05 V from that of the stack with no layer, for an unknown cause. So the zero of these shifts is unsure by about that much, and those from the blank were mostly more negative than the measured ones.", "threshold_shift_of_all_cells_V": {"mean": -1.365, "standard_error": 0.095, "cells": 126, "mean_from_the_stack_with_no_layer": -1.102}, "r2SCAN": {"vacuum_step_hafnia_less_silica_eV": -1.715, "slab_gap_eV": 3.296, "highest_filled_state_shares": {"O": 0.5, "Si": 0.02, "Hf": 0.0, "Ba": 0.01, "Ag": 0.46}, "lowest_empty_state_shares": {"O": 0.51, "Si": 0.02, "Hf": 0.12, "Ba": 0.12, "Ag": 0.23}, "threshold_shift_V": 0.377, "largest_force_left_eV_per_angstrom": 0.077, "dopants": {"Ag": {"effective_coordination_number": 2.54, "oxygen_bond_angstrom": 2.151, "share_of_its_oxygens_on_Si": 0.8, "share_of_its_oxygens_on_Hf": 0.2}, "Ba": {"effective_coordination_number": 5.71, "oxygen_bond_angstrom": 2.736, "share_of_its_oxygens_on_Si": 0.63, "share_of_its_oxygens_on_Hf": 0.44}}, "Si_O_Si_bridges": 43, "oxygens_on_one_Si": 10, "O_O_bonds": 0}, "structure_from_the_learned_potentials": {"cell_angstrom": [10.5, 10.5, 30.0], "elements": "O Si O O O O Si O O O Si O O O Si O O Si O Si O Si O O O Si O Si Si O Si Si O O O O Si O O O O O Si O O O O O Si Si Si Si O O O O O O O O Si O O Si Si Si O O Si O Si O Hf O O O Hf Hf Hf O O O Hf Hf O O O Hf Hf O O Hf O O O O Hf O O Hf Hf Hf O O O O O O Hf O Hf O O O O O Hf O Hf Hf O Hf O Hf O O O O O O Hf O Hf O O O O O Hf Hf O O O O Ba Ba Ba O Ag O O Ba O O Ba Ba O O Ag", "tags": "101011110110010110111010100010111101110000100001001010100100000101101100222222211122122112121111122112221122211121212121212121212211221212111211111111111111111", "positions_angstrom": [[5.49, 1.656, 13.298], [9.276, 6.598, 9.076], [1.95, 10.481, 11.212], [2.996, 5.014, 5.359], [5.061, 4.117, 12.441], [8.748, 5.678, 13.102], [8.76, 4.172, 13.812], [1.254, 9.026, 13.337], [1.563, 6.036, 7.09], [8.461, 6.372, 10.486], [1.922, 10.355, 12.842], [9.256, 2.443, 7.644], [2.486, 1.594, 9.084], [7.96, 10.288, 13.966], [8.118, 1.306, 7.533], [6.781, 2.552, 11.144], [3.842, 6.442, 12.409], [5.619, 5.34, 8.63], [4.32, 0.945, 11.061], [3.049, 0.479, 10.13], [7.324, 3.423, 13.583], [3.418, 9.474, 7.613], [3.554, 10.328, 13.354], [8.483, 7.932, 8.558], [5.927, 9.698, 12.436], [4.455, 5.193, 6.062], [5.246, 6.572, 5.7], [1.819, 4.564, 6.427], [7.599, 9.77, 12.492], [4.248, 5.209, 7.72], [4.822, 0.395, 12.49], [0.182, 3.508, 10.521], [9.908, 3.134, 13.344], [0.056, 4.97, 11.084], [0.328, 7.123, 9.023], [8.193, 8.239, 12.318], [1.105, 7.45, 16.397], [1.321, 1.196, 13.593], [0.644, 3.569, 8.931], [4.739, 2.2, 7.776], [10.146, 8.079, 6.649], [4.772, 8.794, 7.038], [7.985, 6.647, 11.989], [6.522, 4.073, 8.111], [7.016, 1.912, 6.499], [3.622, 9.763, 9.216], [6.17, 6.789, 8.158], [8.088, 0.255, 11.292], [5.922, 2.996, 7.02], [5.887, 7.631, 6.785], [7.944, 1.654, 10.437], [8.675, 8.676, 7.132], [2.537, 7.219, 15.69], [8.685, 10.321, 7.181], [9.312, 2.514, 10.465], [0.257, 4.085, 6.324], [2.465, 3.141, 6.948], [8.821, 4.34, 15.408], [2.119, 8.528, 7.466], [7.323, 1.287, 8.947], [10.026, 3.853, 7.777], [3.101, 0.407, 6.88], [5.366, 3.873, 5.76], [5.037, 5.625, 11.781], [0.922, 7.451, 7.529], [6.163, 2.966, 12.558], [6.42, 6.368, 12.277], [9.201, 5.213, 8.177], [1.023, 2.778, 13.156], [5.228, 5.375, 10.182], [3.167, 1.871, 7.628], [7.318, 8.254, 6.295], [9.712, 2.441, 23.111], [8.358, 9.445, 24.572], [3.107, 5.941, 24.582], [8.357, 5.94, 24.573], [9.725, 5.94, 23.104], [7.056, 4.188, 24.21], [9.725, 9.442, 23.103], [9.459, 6.008, 20.995], [6.79, 0.774, 18.61], [6.872, 9.492, 20.495], [1.81, 7.69, 24.211], [7.062, 7.691, 24.203], [1.826, 2.646, 20.431], [8.299, 0.705, 22.621], [5.908, 2.443, 24.639], [0.281, 2.281, 19.204], [7.982, 7.745, 20.441], [3.049, 4.183, 22.63], [1.876, 5.662, 20.337], [1.803, 0.693, 24.218], [6.814, 7.738, 18.633], [3.846, 9.444, 20.992], [6.995, 5.951, 20.457], [4.264, 7.723, 18.933], [5.604, 9.456, 18.644], [0.655, 2.441, 24.641], [5.578, 4.188, 22.826], [5.55, 2.491, 18.866], [3.17, 4.176, 20.565], [4.473, 5.941, 23.109], [0.329, 4.188, 22.828], [5.917, 5.946, 24.631], [1.457, 0.35, 19.396], [9.497, 2.367, 20.927], [3.062, 7.693, 22.627], [5.577, 0.695, 22.827], [4.461, 2.442, 23.118], [9.374, 7.649, 18.879], [3.047, 0.802, 20.53], [4.313, 5.934, 20.991], [5.918, 9.439, 24.633], [5.348, 9.626, 16.721], [5.588, 7.692, 22.815], [9.46, 0.7, 18.819], [7.056, 0.694, 24.21], [6.989, 2.457, 20.556], [4.472, 9.443, 23.111], [0.076, 9.4, 19.036], [3.099, 2.444, 24.599], [3.092, 7.57, 20.527], [8.3, 4.182, 22.622], [8.109, 4.177, 20.405], [0.666, 5.944, 24.635], [1.358, 2.546, 17.526], [3.106, 9.444, 24.583], [4.336, 2.426, 20.903], [0.329, 0.695, 22.828], [3.048, 0.705, 22.632], [5.586, 5.984, 18.775], [4.226, 0.629, 18.949], [1.804, 4.188, 24.218], [8.349, 2.443, 24.59], [0.9, 6.204, 17.487], [0.34, 7.692, 22.818], [6.852, 4.165, 18.69], [8.312, 7.693, 22.617], [8.039, 0.717, 20.395], [0.221, 6.109, 19.382], [9.457, 9.461, 20.87], [0.665, 9.438, 24.634], [4.208, 4.289, 18.867], [9.804, 4.221, 19.093], [7.035, 1.277, 15.857], [3.283, 4.458, 16.263], [2.854, 0.505, 16.664], [5.006, 2.403, 16.968], [10.45, 3.418, 16.306], [10.356, 7.31, 15.379], [5.513, 6.023, 16.827], [4.736, 7.831, 14.732], [1.848, 3.793, 14.074], [0.942, 8.918, 17.211], [1.271, 6.403, 12.786], [8.257, 6.496, 16.586], [1.264, 8.03, 19.907], [1.248, 2.736, 11.531], [9.784, 9.234, 14.478]]}, "structure_after_r2SCAN": {"cell_angstrom": [10.5, 10.5, 30.0], "elements": "O Si O O O O Si O O O Si O O O Si O O Si O Si O Si O O O Si O Si Si O Si Si O O O O Si O O O O O Si O O O O O Si Si Si Si O O O O O O O O Si O O Si Si Si O O Si O Si O Hf O O O Hf Hf Hf O O O Hf Hf O O O Hf Hf O O Hf O O O O Hf O O Hf Hf Hf O O O O O O Hf O Hf O O O O O Hf O Hf Hf O Hf O Hf O O O O O O Hf O Hf O O O O O Hf Hf O O O O Ba Ba Ba O Ag O O Ba O O Ba Ba O O Ag", "tags": "101011110110010110111010100010111101110000100001001010100100000101101100222222211122122112121111122112221122211121212121212121212211221212111211111111111111111", "positions_angstrom": [[5.544, 1.664, 13.254], [9.276, 6.598, 9.076], [1.973, 10.512, 11.193], [2.996, 5.014, 5.359], [5.058, 4.124, 12.45], [8.775, 5.704, 13.073], [8.813, 4.18, 13.732], [1.3, 9.116, 13.331], [1.563, 6.036, 7.09], [8.433, 6.344, 10.45], [1.976, 10.421, 12.818], [9.256, 2.443, 7.644], [2.486, 1.594, 9.084], [8.001, 10.254, 13.894], [8.118, 1.306, 7.533], [6.772, 2.566, 11.095], [3.872, 6.478, 12.336], [5.619, 5.34, 8.63], [4.353, 0.975, 11.016], [3.072, 0.494, 10.113], [7.37, 3.452, 13.494], [3.418, 9.474, 7.613], [3.612, 10.367, 13.304], [8.483, 7.932, 8.558], [5.966, 9.715, 12.344], [4.455, 5.193, 6.062], [5.246, 6.572, 5.7], [1.819, 4.564, 6.427], [7.633, 9.766, 12.42], [4.248, 5.209, 7.72], [4.875, 0.42, 12.43], [0.167, 3.517, 10.5], [9.932, 3.108, 13.262], [0.026, 4.971, 11.07], [0.328, 7.123, 9.023], [8.204, 8.234, 12.245], [1.314, 7.464, 16.017], [1.435, 1.29, 13.558], [0.644, 3.569, 8.931], [4.739, 2.2, 7.776], [10.146, 8.079, 6.649], [4.772, 8.794, 7.038], [7.996, 6.64, 11.953], [6.522, 4.073, 8.111], [7.016, 1.912, 6.499], [3.622, 9.763, 9.216], [6.17, 6.789, 8.158], [8.137, 0.273, 11.254], [5.922, 2.996, 7.02], [5.887, 7.631, 6.785], [7.951, 1.67, 10.417], [8.675, 8.676, 7.132], [2.727, 7.23, 15.291], [8.685, 10.321, 7.181], [9.303, 2.536, 10.445], [0.257, 4.085, 6.324], [2.465, 3.141, 6.948], [8.882, 4.32, 15.325], [2.119, 8.528, 7.466], [7.323, 1.287, 8.947], [10.026, 3.853, 7.777], [3.101, 0.407, 6.88], [5.366, 3.873, 5.76], [5.053, 5.622, 11.762], [0.922, 7.451, 7.529], [6.182, 2.986, 12.515], [6.441, 6.352, 12.269], [9.201, 5.213, 8.177], [1.063, 2.834, 13.06], [5.245, 5.348, 10.178], [3.167, 1.871, 7.628], [7.318, 8.254, 6.295], [9.904, 2.509, 22.679], [8.549, 9.513, 24.14], [3.299, 6.008, 24.149], [8.549, 6.008, 24.141], [9.917, 6.008, 22.672], [7.248, 4.256, 23.778], [9.917, 9.51, 22.671], [9.651, 6.086, 20.578], [6.961, 0.841, 18.276], [7.072, 9.562, 20.13], [2.002, 7.758, 23.779], [7.254, 7.759, 23.771], [2.015, 2.707, 20.031], [8.491, 0.773, 22.189], [6.099, 2.511, 24.207], [0.486, 2.334, 18.781], [8.184, 7.817, 20.022], [3.241, 4.251, 22.198], [2.062, 5.746, 19.941], [1.994, 0.761, 23.786], [6.982, 7.815, 18.276], [4.066, 9.511, 20.544], [7.198, 6.017, 20.066], [4.419, 7.775, 18.51], [5.75, 9.525, 18.322], [0.847, 2.509, 24.209], [5.77, 4.256, 22.394], [5.728, 2.573, 18.513], [3.331, 4.246, 20.142], [4.665, 6.009, 22.677], [0.521, 4.256, 22.396], [6.109, 6.014, 24.199], [1.62, 0.41, 19.006], [9.705, 2.414, 20.504], [3.253, 7.761, 22.195], [5.769, 0.763, 22.395], [4.653, 2.51, 22.686], [9.559, 7.706, 18.437], [3.218, 0.876, 20.109], [4.508, 6.003, 20.555], [6.11, 9.507, 24.201], [5.539, 9.696, 16.411], [5.78, 7.76, 22.383], [9.644, 0.772, 18.354], [7.248, 0.762, 23.778], [7.196, 2.533, 20.174], [4.664, 9.51, 22.679], [0.261, 9.462, 18.588], [3.29, 2.512, 24.167], [3.26, 7.635, 20.101], [8.492, 4.25, 22.19], [8.318, 4.248, 19.984], [0.858, 6.012, 24.203], [1.669, 2.65, 17.194], [3.298, 9.512, 24.151], [4.522, 2.504, 20.484], [0.521, 0.763, 22.396], [3.24, 0.772, 22.2], [5.771, 6.047, 18.429], [4.392, 0.724, 18.542], [1.996, 4.256, 23.785], [8.541, 2.511, 24.158], [1.18, 6.234, 17.125], [0.532, 7.76, 22.386], [7.047, 4.233, 18.312], [8.504, 7.761, 22.185], [8.24, 0.785, 19.977], [0.414, 6.18, 18.967], [9.655, 9.53, 20.432], [0.857, 9.506, 24.202], [4.397, 4.358, 18.468], [10.016, 4.286, 18.701], [7.374, 1.441, 15.685], [3.528, 4.555, 15.888], [3.121, 0.64, 16.231], [5.234, 2.481, 16.609], [10.687, 3.54, 16.044], [10.545, 7.253, 15.035], [5.712, 6.092, 16.477], [4.945, 7.9, 14.512], [1.86, 3.915, 13.908], [1.134, 8.946, 16.79], [1.326, 6.502, 12.657], [8.346, 6.643, 16.169], [1.438, 8.106, 19.487], [1.267, 2.741, 11.448], [9.826, 9.264, 14.434]]}, "run_times": ["melt and quench of 2 cells with the learned potential PET-MAD, 64 runs (159 atoms): 2,078 to 5,082 s each on 4 vCPUs (AMD EPYC, Intel Xeon).", "r²SCAN relaxation, 126 runs (159 atoms): 127 to 819 s each on 16 vCPUs (AMD EPYC, Intel Xeon).", "HSE06 single point, 4 runs (159 atoms): 568 to 1,014 s each on 16 vCPUs (AMD EPYC, Intel Xeon)."]}